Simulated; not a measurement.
{"formula": "ErH3", "space_group": "P-3c1", "property": "surface energy and work function", "of": {"face": "(1 0 -1 0)", "termination": "H, with ErH2 at 0.12 Å beneath it as cut"}, "method": {"name": "r²SCAN on a slab", "program": "our DFT code", "known_error": "In our r²SCAN tests, work functions were 0.2 eV too low on average and up to 0.7 (37 faces of 16 crystals), and five elements' mean surface energies within 21% of measurement; compounds' are untested."}, "notes": ["The surface stress is rough: in our test on one face of a metal, it went from 0.8 to 1.9 N/m with the mesh and the thickness.", "The cut breaks 29.7 Er–H (2.10 to 2.28 Å) and 19.8 Er–Er (3.57 Å) bonds per nm², for the two new faces together.", "The slab is bare and stoichiometric. A learned potential (PET-OMat) chose its cut and starting positions, from which r²SCAN relaxed it. A reconstruction may have been missed, and no other thickness was tried.", "The remaining notes are on the crystal's structure and ground state.", "Er is calculated as trivalent, with its 4f electrons held in the core, so their moment and levels are left out. Its PAW file is pslibrary's, regenerated with an added f projector that was set by agreement with VASP."], "caution": "Some of these results are doubtful; see the notes after them.", "values": {"surface_energy_J_per_m2": 1.19, "work_function_eV": null, "tensile_surface_stress_averaged_over_directions_N_per_m": 0.2, "outer_atoms_move_out_from_slab_middle_A": {"H": -0.2}}, "structure": {"cell": {"a": 6.219, "c": 6.497}, "sites": [["Er", "6f", 0.3375, 0, 0.25], ["H", "2a", 0, 0, 0.25], ["H", "4d", "1/3", "2/3", 0.1876], ["H", "12g", 0.0321, 0.3529, 0.9095]], "relaxed_in": "r²SCAN", "starting_structure": "a calculated one from the Materials Project", "slab": {"atoms": 48, "thickness_A": 10.8, "surface_cell": {"a": 6.22, "b": 6.5, "gamma": 90.0}}}, "ground_state": {"method": "r²SCAN", "program": "our DFT code", "energy_above_hull_meV_per_atom": 0, "magnetic_order_without_4f_moments": "none"}, "notes_on_the_results": {"notes": ["The crystal has next to no gap, but the slab has one of 0.61 eV, and its Fermi level is taken at the middle of that. So its levels are unreliable, and aren't given as values.", "The remaining notes are on the crystal's structure and ground state.", "The ground state's bands, in r²SCAN, touch or overlap only slightly, and that functional can close a real gap."]}, "run_times": {"this_property": ["The learned potential PET-OMat, first guess at the structure, which DFT may not use (24 atoms): 8 s on 4 vCPUs (AMD EPYC).", "The learned potential PET-OMat, screening and relaxations of candidate slabs, 3 runs (at most 128 atoms): from 2.0 min (1 face) to 9.1 min (12 faces) on 16 vCPUs (AMD EPYC), summing to 13 min.", "Our DFT code, r²SCAN relaxation in a fixed cell, 3 runs (cell with vacuum): from 27 s (48 atoms, 36 k-points, 4 steps) to 2.0 min (72 atoms, 30 k-points, 6 steps) on 16 vCPUs (Intel Xeon), summing to 3.0 min.", "Our DFT code, r²SCAN single point, 6 runs: from 18 s (24 atoms, 810 k-points) to 2.0 min (72 atoms, 63 k-points, cell with vacuum) on 16 vCPUs (Intel Xeon), summing to 5.4 min.", "Our DFT code, r²SCAN single point with band energies, 3 runs (cell with vacuum): from 17 s (48 atoms, 81 k-points, bands at 8 k-points) to 2.5 min (72 atoms, 63 k-points, bands at 20 k-points) on 16 vCPUs (Intel Xeon), summing to 3.5 min.", "Together these used 6.8 vCPU-hours.", "These runs were for 3 cuts of its faces together."]}}